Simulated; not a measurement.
{"formula": "Cs3NaU2Se6", "space_group": "C2/m", "property": "electric field gradients and quadrupole couplings", "method": {"name": "r²SCAN+rVV10", "program": "dft", "known_error": "In our tests on 74 crystals, none a known magnet or with a U, 83 quadrupole couplings lay typically 10% from the measured ones, but small ones can be far off, and in four salts with nearly degenerate d orbitals Fe's Mössbauer splittings were mostly 1.6 to 3 times too large."}, "notes": ["The gradients are for atoms at rest. Vzz is the tensor's principal value of largest size. A coupling is the size of eQVzz/h, for the isotope's tabulated quadrupole moment Q (Stone, IAEA, INDC(NDS)-0833, 2021). A site's number counts its element's sites in the structure's order.", "Spin–orbit coupling is left out, which can move the gradients at and beside U. In our tests it moved some heavy elements' by next to nothing, and Bi's in Bi₂Se₃ by over half.", "The gradients are those of the magnetic state, whose order, uneven filling of the orbitals or slight distortion can give a site a gradient or an asymmetry that the structure's symmetry forbids. Where it makes a site's atoms differ, the largest is given. An NQR line leaves out the hyperfine field of that order, which would split it.", "The remaining notes are on the crystal's structure and ground state.", "A partly filled 5f shell has several states in r²SCAN, and a calculation can end in one that is up to 0.1 eV per atom above the lowest, with another gap and another ranking of the magnetic orders.", "The ground state's moments on uranium are the spins alone, without the orbital moments that spin–orbit coupling brings. The real moments on uranium, and their order, may be quite different, or they may vanish.", "r²SCAN puts the filled 5f levels of uranium too high and the empty ones too low, which can close a gap, and then makes its magnetic order unreliable.", "The ground state's two gaps alone don't show whether spin–orbit coupling has inverted the bands.", "r²SCAN+rVV10 can give a metal moments that are too large, or that the real one lacks, and can choose the wrong order."], "caution": "The crystal's structure or ground state is in some doubt; see the notes after the results.", "structure": {"cell": {"a": 7.426, "b": 12.859, "c": 8.635, "beta": 106.41}, "sites": [["Cs", "2a", 0, 0, 0], ["Cs", "4g", 0, 0.3447, 0], ["Na", "2d", 0, 0.5, 0.5], ["U", "4h", 0, 0.1674, 0.5], ["Se", "4i", 0.2054, 0, 0.6837], ["Se", "8j", 0.2427, 0.3204, 0.6905]], "relaxed_in": "r²SCAN+rVV10", "starting_structure": "a calculated one from the Alexandria database"}, "values": {"sites": {"Cs1": {"Vzz_1e21_V_per_m2": -15.3, "asymmetry": 0.15, "isotope": "133Cs", "quadrupole_coupling_size_MHz": 1.27, "highest_NQR_line_MHz": 0.271}, "Cs2": {"Vzz_1e21_V_per_m2": -14.4, "asymmetry": 0.02, "isotope": "133Cs", "quadrupole_coupling_size_MHz": 1.2, "highest_NQR_line_MHz": 0.257}, "Na": {"Vzz_1e21_V_per_m2": 0.32, "asymmetry": 0.49, "Vzz_axis": "at 69° to its shortest bond (to Se)", "isotope": "23Na", "quadrupole_coupling_size_MHz": 0.796, "highest_NQR_line_MHz": 0.414}, "U": {"Vzz_1e21_V_per_m2": null}, "Se1": {"Vzz_1e21_V_per_m2": 1.59, "asymmetry": 0.41}, "Se2": {"Vzz_1e21_V_per_m2": 1.09, "asymmetry": 0.06}}}, "ground_state": {"method": "r²SCAN+rVV10", "program": "dft", "energy_above_hull_meV_per_atom": 0, "magnetic_order": "ferromagnetic", "kind_of_order_is_decided_in_this_method": false}, "notes_on_the_results": {"notes": ["In 10²¹ V/m², Vzz comes out as −1.21 (asymmetry 0.31) at U. That isn't given as a value, since the f shell may be partly filled, and this calculation can't be relied on for which of its orbitals are filled.", "At Cs1, Cs2, Se1 and Se2, a coarser mesh of k-points may change the gradient by up to a quarter, or by 0.04 × 10²¹ V/m² where it is small.", "The remaining notes are on the crystal's structure and ground state.", "The magnetic order is undecided, since the states that were compared may fill their orbitals differently.", "The ground state's bands, in r²SCAN+rVV10, touch or overlap only slightly, and that functional can close a real gap."]}, "run_times": {"this_property": ["r²SCAN+rVV10 single point with electric field gradients, 2 runs (12 atoms, spin-polarised): 51 s (245 k-points) and 2.6 min (504 k-points) on 16 vCPUs (AMD EPYC)."]}}